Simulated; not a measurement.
{"formula": "Cs2TlVBr6", "space_group": "Fm-3m", "property": "magnetic ground state among collinear orders", "method": {"name": "r²SCAN+U+rVV10 (U = 1 eV on V)", "program": "dft", "known_error": "On oxides and halides with a U in our tests, it told rightly whether a magnet has a net moment or is an antiferromagnet in 158 of 184, missed measured ordered moments by 0.3 μB on average, and gave an order to 10 of 11 that really have none. Its competing phases and elements may have used any of our builds. Put on one zero, their energies agreed within 0.13 meV per atom in nine of ten, but about one magnetic run in fifty ended in another state."}, "notes": ["The moments are spins alone, and a site's is that within a sphere whose radius is about 0.4 of its atom's shortest bond.", "The values with spin–orbit coupling rest on a further run, with no atom moved and the spins started along c. All the others leave it out.", "In our tests on five chlorides and bromides, the gap in r²SCAN with a U was up to 1.5 eV too narrow."], "caution": "Some of these results are doubtful; see the notes after them.", "structure": {"cell": {"a": 11.264}, "sites": [["Cs", "8c", 0.25, 0.25, 0.25], ["Tl", "4a", 0, 0, 0], ["V", "4b", 0.5, 0.5, 0.5], ["Br", "24e", 0.274, 0, 0]], "relaxed_in": "r²SCAN+U+rVV10 (U = 1 eV on V)", "starting_structure": "a calculated one from the Alexandria database"}, "values": {"magnetic_order": "antiferromagnetic", "kind_of_order_is_decided_in_this_method": true, "net_moment_μB_per_formula_unit": 0.0, "site_moments_μB": {"V": [1.85, -1.85]}, "with_spin_orbit": {"sizes_of_spin_moments_μB": {"V": 1.86}}, "without_it_on_the_same_k_points": {"sizes_of_spin_moments_μB": {"V": 1.85}}, "list_of_orders": [{"order": "the ground state's order (spins opposed in half of the V–V pairs at 7.96 Å)", "energy_meV_per_magnetic_atom": -2.5}, {"order": "spins opposed in 2/3 of the V–V pairs at 7.96 Å", "energy_meV_per_magnetic_atom": -0.4}, {"order": "parallel spins", "energy_meV_per_magnetic_atom": 0}, {"order": "no moments", "energy_meV_per_magnetic_atom": 2050}]}, "ground_state": {"method": "r²SCAN+U+rVV10", "program": "dft", "energy_above_hull_meV_per_atom": 30}, "notes_on_the_results": {"notes": ["By their coarse meshes of k-points, the list's energies can be several meV off.", "Spins are opposed in half of the V–V pairs at 7.96 Å and in all at 11.26 Å. The spins form alternating (111) layers, 6.5 Å apart. With its spins parallel, the net moment is 2.00 μB per formula unit, which counts the spin outside the spheres too.", "This is the lowest state found from four collinear starts. The list's distances and energies, per V, are from rougher runs with fewer k-points, on the structure relaxed from parallel spins. With the full k-points, and relaxed only where that promised a gain, this state lies 1.9 meV per V below parallel spins. Relaxing this order promised next to no gain, so its structure is the one to which the parallel start relaxed. In the list, the state at +2050 is a metal.", "The electrons with a U may settle in several states, and this is the lowest that a search found in this cell. The orbitals with a U have less symmetry than the starting structure, and the atoms were free to follow. A run that starts from free atoms' orbitals, with high parallel spins, ends instead in a metal. That lies 48 meV per atom above the lowest state that a search of the orbitals finds, with both on a starting guess that a learned potential had relaxed and DFT hadn't."]}}